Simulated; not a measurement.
{"formula": "CaIn2As2O7", "space_group": "R32", "property": "large polarons", "method": {"name": "r²SCAN, by Fröhlich's model and Feynman's solution of it, from the band masses, the Born charges and the vibrations at Γ", "program": "dft", "known_error": "In our tests on six simple semiconductors and halides, the electrons' coupling lay within 20% of the value that follows from measurements in five (listed by Devreese, arXiv:cond-mat/0004497) and was half of it in CuCl (whose measured phonon we took from memory), and holes, edges of d or f bands and compounds of Pb, Bi or Po weren't tested."}, "notes": ["The remaining notes are on the crystal's structure and ground state.", "The gap in r²SCAN is typically 20 to 30% too narrow, by our tests."], "structure": {"cell": {"a": 5.402, "c": 24.955}, "sites": [["Ca", "3a", 0, 0, 0], ["In", "6c", 0, 0, 0.4215], ["As", "6c", 0, 0, 0.2394], ["O", "3b", 0, 0, 0.5], ["O", "18f", -0.0022, 0.2864, 0.2748]], "relaxed_in": "r²SCAN", "starting_structure": "a guess, made by putting other elements into a known structure and scaling its cell"}, "values": {"electron_frohlich_coupling": null, "electron_polaron_binding_meV": null, "electron_polaron_mass_m_e": null, "hole_frohlich_coupling": null, "hole_polaron_binding_meV": null, "hole_polaron_mass_m_e": null, "mean_longitudinal_polar_phonon_meV": null}, "ground_state": {"method": "r²SCAN", "program": "dft", "energy_above_hull_meV_per_atom": 154, "magnetic_order": "none"}, "notes_on_the_results": {"notes": ["A vibration at Γ is imaginary, at 51i cm⁻¹, so the crystal would distort. That vibration's kinetic energy is 96% O. The model can't be solved with that vibration. ε∞, which doesn't depend on the vibrations, is 3.26."]}, "run_times": {"this_property": ["r²SCAN DFPT Γ-point phonons, permittivity and Born charges with their ground state (12 atoms, 49 k-points, further k-points of its own for the field's response): 21 s on 16 vCPUs (AMD EPYC).", "r²SCAN single point with band energies, 3 runs (12 atoms, 49 k-points): from 6 s (bands at 3 k-points) to 14 s (bands at 56 k-points) on 4 vCPUs (AMD EPYC), summing to 26 s.", "r²SCAN single point with band energies (12 atoms, 49 k-points, bands at 98 k-points): 9 s on 16 vCPUs (AMD EPYC).", "Together these used 9.7 vCPU-minutes."]}}